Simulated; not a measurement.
{"formula": "Ba9Y2Si6O24", "space_group": "R-3", "property": "electronic permittivity and Born charges", "method": {"name": "HSE06 perturbation theory, with the ions held, on the structure from r²SCAN", "program": "dft", "known_error": "In our tests of HSE06 on 19 crystals without moments, the electronic permittivity was typically 2% from the measured one, and at worst 35% too low."}, "notes": ["The indices and the reflectance, at normal incidence, hold well below the gap and above the vibrations, and the polarisability is by Clausius and Mossotti's relation. A single permittivity is a mean over directions, and the single index and the reflectance follow from the mean electronic permittivity. The principal indices are listed lowest first, and the birefringence is their spread.", "Tensors have x along a and y in the plane of a and b, and a Born tensor is that of the atom at its site's listed position, with a row for each direction of the field. An element's sites are numbered in the structure's order.", "The structure's stability wasn't tested in HSE06.", "The remaining notes are on the crystal's structure and ground state.", "The gap in r²SCAN is typically 20 to 30% too narrow, by our tests."], "structure": {"cell": {"a": 10.039, "c": 22.222}, "sites": [["Ba", "3a", 0, 0, 0], ["Ba", "6c", 0, 0, 0.3374], ["Ba", "18f", 0.0034, 0.3061, 0.5575], ["Y", "6c", 0, 0, 0.1642], ["Si", "18f", 0.0049, 0.3531, 0.4067], ["O", "18f", 0.0032, 0.1952, 0.4254], ["O", "18f", 0.0073, 0.1823, 0.7778], ["O", "18f", 0.0069, 0.8275, 0.8987], ["O", "18f", 0.0253, 0.3974, 0.3366]], "relaxed_in": "r²SCAN", "starting_structure": "a calculated one from the Materials Project"}, "values": {"electronic_permittivity": 3.14, "refractive_index": 1.77, "principal_refractive_indices": [1.765, 1.765, 1.787], "birefringence": 0.022, "reflectance_below_the_gap": 0.078, "electronic_polarisability_Å3_per_formula_unit": 64.3, "electronic_permittivity_tensor": [[3.11, 0, 0], [0, 3.11, 0], [0, 0, 3.19]], "born_charges_e": [{"site": "Ba1", "mean": 2.72, "tensor": [[2.6, -0.02, 0], [0.02, 2.6, 0], [0, 0, 2.94]]}, {"site": "Ba2", "mean": 2.69, "tensor": [[2.72, 0.01, 0], [-0.01, 2.72, 0], [0, 0, 2.63]]}, {"site": "Ba3", "mean": 2.72, "tensor": [[2.68, 0.1, 0.16], [0.09, 2.6, -0.15], [0.2, -0.15, 2.87]]}, {"site": "Y", "mean": 4.0, "tensor": [[3.98, -0.02, 0], [0.02, 3.98, 0], [0, 0, 4.03]]}, {"site": "Si", "mean": 3.07, "tensor": [[3.05, 0.13, 0.02], [0.13, 2.95, -0.07], [0, 0.02, 3.22]]}, {"site": "O1", "mean": -2.04, "tensor": [[-2.22, 0.02, 0.04], [0.04, -2.23, -0.08], [0.07, -0.14, -1.67]]}, {"site": "O2", "mean": -2.21, "tensor": [[-1.94, 0.43, -0.27], [0.45, -2.53, 0.64], [-0.29, 0.61, -2.15]]}, {"site": "O3", "mean": -2.21, "tensor": [[-2.07, 0.53, -0.35], [0.48, -2.5, 0.45], [-0.29, 0.41, -2.05]]}, {"site": "O4", "mean": -2.02, "tensor": [[-1.55, -0.15, 0.04], [-0.15, -1.57, 0.14], [0.05, 0.14, -2.93]]}]}, "ground_state": {"method": "r²SCAN", "program": "dft", "energy_above_hull_meV_per_atom": 5, "magnetic_order": "none"}, "run_times": {"this_property": ["HSE06 single point (41 atoms, 9 k-points): 48 s on 16 vCPUs (Intel Xeon).", "HSE06 DFPT permittivity and Born charges with their ground state (41 atoms, 9 k-points, further k-points of its own for the field's response): 2.7 min on 32 vCPUs (Intel Xeon).", "Together these used 1.7 vCPU-hours."]}}